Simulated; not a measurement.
{"formula": "Cs2AcScTe4", "space_group": "P2/m", "property": "Bader charges", "method": {"name": "r²SCAN+rVV10, with Bader's analysis of the density", "program": "our DFT code", "known_error": "In our tests on over 100 crystals, our DFT code's and VASP's mean charges of an element differed by 0.01 e in the median, and by about 0.3 e at most, in perchlorates, where our DFT code's match a calculation with all the electrons."}, "notes": ["A Bader charge is not an oxidation state: in a salt it's usually smaller, and in an alloy it also counts how the atoms share the space.", "Our own script averages the atoms' charges, and gives any maximum of the density on a bond between two like atoms of a non-metal or metalloid to those atoms.", "The values leave out spin–orbit coupling.", "The remaining notes are on the crystal's structure and ground state.", "The gap in r²SCAN+rVV10 is typically 20 to 30% too narrow, by our tests.", "With spin–orbit coupling a gap in r²SCAN+rVV10 is usually too narrow, so it needn't be nearer the real one than the gap without."], "structure": {"cell": {"a": 8.004, "b": 4.592, "c": 9.242, "beta": 106.46}, "sites": [["Cs", "1a", 0, 0, 0], ["Cs", "1e", 0.5, 0.5, 0], ["Sc", "1f", 0, 0.5, 0.5], ["Ac", "1g", 0.5, 0, 0.5], ["Te", "2m", 0.2037, 0, 0.6859], ["Te", "2n", 0.239, 0.5, 0.302]], "relaxed_in": "r²SCAN+rVV10", "starting_structure": "a calculated one from the Alexandria database"}, "values": {"mean_charges_e": {"Cs": 0.76, "Sc": 1.74, "Ac": 1.89, "Te": -1.29}, "mean_basin_volumes_Å3": {"Cs": 41.0, "Sc": 12.8, "Ac": 27.2, "Te": 50.8}}, "ground_state": {"method": "r²SCAN+rVV10", "program": "our DFT code", "energy_above_hull_meV_per_atom": 48, "magnetic_order": "none"}, "run_times": {"this_property": ["Our DFT code, r²SCAN+rVV10 single point with Bader charges (8 atoms, 120 k-points): 1.8 min on 4 vCPUs (Intel Xeon)."]}}